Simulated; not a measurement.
{"formula": "AgCrTe4", "space_group": "P2/m", "property": "electric field gradients and quadrupole couplings", "method": {"name": "r²SCAN+rVV10", "program": "dft", "known_error": "In our tests on 74 crystals, none a known magnet or with a U, 83 quadrupole couplings lay typically 10% from the measured ones, but small ones can be far off, and in four salts with nearly degenerate d orbitals Fe's Mössbauer splittings were mostly 1.6 to 3 times too large."}, "notes": ["The gradients are for atoms at rest. Vzz is the tensor's principal value of largest size. A coupling is the size of eQVzz/h, for the isotope's tabulated quadrupole moment Q (Stone, IAEA, INDC(NDS)-0833, 2021). A site's number counts its element's sites in the structure's order.", "Spin–orbit coupling is left out, which can move the gradients at and beside Te. In our tests it moved some heavy elements' by next to nothing, and Bi's in Bi₂Se₃ by over half.", "The gradients are those of the magnetic state, whose order, uneven filling of the orbitals or slight distortion can give a site a gradient or an asymmetry that the structure's symmetry forbids. Where it makes a site's atoms differ, the largest is given. An NQR line leaves out the hyperfine field of that order, which would split it.", "The remaining notes are on the crystal's structure and ground state.", "r²SCAN+rVV10 can give a metal moments that are too large, or that the real one lacks, and can choose the wrong order."], "caution": "Some of these results are doubtful; see the notes after them.", "values": {"sites": {"Ag": {"Vzz_1e21_V_per_m2": 7.93, "asymmetry": 0.25}, "Cr": {"Vzz_1e21_V_per_m2": -1.25, "asymmetry": 0.8, "Vzz_axis": "at 13° to its shortest bond (to Te)", "isotope": "53Cr", "quadrupole_coupling_size_MHz": 4.53, "highest_NQR_line_MHz": 2.5}, "Te1": {"Vzz_1e21_V_per_m2": 52.9, "asymmetry": 0.06}, "Te2": {"Vzz_1e21_V_per_m2": -27.1, "asymmetry": 0.75}}}, "structure": {"cell": {"a": 5.479, "b": 4.084, "c": 7.403, "beta": 91.35}, "sites": [["Ag", "1a", 0, 0, 0], ["Cr", "1f", 0, 0.5, 0.5], ["Te", "2m", 0.2933, 0, 0.3797], ["Te", "2n", 0.2275, 0.5, 0.8284]], "relaxed_in": "r²SCAN+rVV10", "starting_structure": "a calculated one, made by putting other elements into a structure from the Materials Project or the Crystallography Open Database and relaxing it with the learned potential PET-OMat"}, "ground_state": {"method": "r²SCAN+rVV10", "program": "dft", "energy_above_hull_meV_per_atom": 32, "magnetic_order": "antiferromagnetic"}, "notes_on_the_results": {"notes": ["By Löwdin's projections, Cr's d orbitals hold 4.87 electrons, and dxy + dx²−y² − (dxz + dyz)/2 − dz² is −0.01, with z along the axis of Vzz. These counts move charge from anions to cations, so they compare only between sites with like neighbours, and to about 0.03 electron. A positive imbalance makes Vzz more positive, but uneven p orbitals, which aren't counted, often outweigh it.", "At Ag, Te1 and Te2, a coarser mesh of k-points may change the gradient by up to a quarter, or by 0.04 × 10²¹ V/m² where it is small."]}, "run_times": {"this_property": ["r²SCAN+rVV10 single point with electric field gradients, 2 runs (12 atoms, spin-polarised): 69 s (294 k-points) and 2.2 min (560 k-points) on 16 vCPUs (AMD EPYC).", "r²SCAN+rVV10 single point (12 atoms, 294 k-points, spin-polarised): 1.9 min on 16 vCPUs (Intel Xeon).", "Together these used 84 vCPU-minutes."]}}